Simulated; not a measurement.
{"formula": "AlCrWO6", "space_group": "P-31c", "property": "altermagnetism and spin splitting", "method": {"name": "r²SCAN+U (U = 1 eV on Cr and 3 eV on W)", "program": "dft", "known_error": "Its classing of a given order agreed with a second analysis for all 137 antiferromagnets in our tests, so it is as sure as the calculated order and structure."}, "notes": ["These values belong to the calculated collinear order, which may well not be the real one, and another order would have others.", "The values leave out spin–orbit coupling.", "The remaining notes are on the crystal's structure and ground state.", "In our tests on oxides, the gap in r²SCAN with a U missed measured ones by 0.5 eV on average, and was about as often too wide as too narrow.", "r²SCAN+U can choose the wrong magnetic order, or give one to a crystal that really has none."], "caution": "Some of these results are doubtful; see the notes after them.", "values": {"is_altermagnet": false, "largest_spin_moment_within_a_sphere_μB": 2.48, "best_other_order_less_best_altermagnet_meV_per_magnetic_atom": -0.2}, "structure": {"cell": {"a": 4.891, "c": 8.639}, "sites": [["Al", "2c", "1/3", "2/3", 0.25], ["Cr", "2b", 0, 0, 0], ["W", "2d", "2/3", "1/3", 0.25], ["O", "12i", 0.0027, 0.3442, 0.1313]], "relaxed_in": "r²SCAN+U (U = 1 eV on Cr and 3 eV on W)", "starting_structure": "a calculated one from the Alexandria database"}, "ground_state": {"method": "r²SCAN+U", "program": "dft", "energy_above_hull_meV_per_atom": 91, "magnetic_order": "antiferromagnetic"}, "notes_on_the_results": {"notes": ["In the calculated order, spins are opposed in all of the Cr–Cr pairs at 4.32 Å and in 2/3 at 4.89 Å. The real crystal's pattern can be another.", "It isn't an altermagnet, since a translation takes one spin's atoms to the other's, which makes the two spins' bands the same at every k-point. Of the orders that were searched, the best altermagnet lies within 0.5 meV per Cr of it, which is too close to rank. That compares the best order of each sort on the structure and k-points of the search's rougher runs, and so leaves out what each gains by relaxing."]}}